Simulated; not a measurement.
{"material": "Li(110) on Ti-ended Ti₂AlC(0001) (211 MAX structure)", "family": "metal films on conducting carbides and nitrides", "design": {"metal": "Li(110)", "substrate": "Ti2AlC(0001):Ti"}, "interface": "Li(110) on Ti-ended Ti₂AlC(0001) (211 MAX structure)", "metal_structure": "bcc", "model": "A clean film on a clean face, at 0 K. It is strained to a common cell with at least six of its atoms to a layer, and never to a smaller one or a multiple of that, even where the two lattices match, so it usually meets the face at many different sites. The work of adhesion is the work to part them, or twice the metal's surface energy if that is less. The contact angle follows from it by the Young–Dupré equation.", "method": "r²SCAN+rVV10 with PAW at 450 eV, in the DFT code. The learned potential PET-MAD searched for the face's reconstruction and the film's placing, and DFT relaxed the lowest that it found, with the ceramic's lower half held and the film's outer layers rigid. There is no dipole correction. Each material's crystal and surface energy, and an insulator's band edges, were calculated once beforehand, and aren't among this design's timed runs.", "check_against_measurements": {"summary": "The work of adhesion was compared with published wetting, mostly read at second hand (Samsonov 1980, Xiao 1996, Nicholas 1998, Frage 2002, and others). Nearly all is of liquid drops, whose works were divided by 0.78, the median ratio of the liquids' measured tensions to the calculated surface energies. Only six pairs on these crystals were scored, too few for a verdict. Changes between Ag, Cu, Co and Ni on TiN were 0.89 J/m² off, against 1.68 for predicting none. The one change of substrate was 2.7 J/m² off, against a single doubtful angle for Co on ZrN, so the least change is supported only for a change of metal. On TiN and TiC, Ag, Cu, Co and Sn came out 0.5 to 1.2 J/m² too high. Pairs that reacted in the laboratory or were disputed were left out, though some are allowed here, such as Co on TiC. The angle was not scored, and the height is unchecked. Those six are all on the rock salt structure. Two that were found later, Cu on Mo₂C and Ag on Ti₂SnC, were missed by 0.1 and 0.2 J/m². The second was calculated to wet fully, so its value is just twice silver's surface energy. The other structures are unchecked, as are films of Sb, Bi and compounds.", "properties": {"work of adhesion": {"bar": "missed, with an error in a change of 1.30 J/m² where at most 0.45 was allowed, on 4 independent changes where 8 were needed", "least_change_taken_as_resolved": "1.5 J/m²"}}}, "warnings": ["This face's ending names its highest atoms, or an ionic crystal's highest cation, which needn't make up its whole outer plane."], "work_of_adhesion_J_per_m2": 1.1, "work_to_part_J_per_m2": 2.05, "work_to_part_before_sides_relax_J_per_m2": 2.08, "work_to_part_by_PET_MAD_J_per_m2": 1.94, "given_back_as_sides_relax_J_per_m2": {"film": 0.03, "ceramic": 0.0}, "contact_angle_degrees": 0, "metal_surface_energy_J_per_m2": 0.55, "ceramic_surface_energy_mean_of_both_faces_J_per_m2": 2.33, "first_layer_above_highest_ceramic_atom_angstrom": 2.61, "first_layer_to_nearest_ceramic_atom": {"Li–Al": {"least_angstrom": 7.25, "mean_angstrom": 7.28, "film_atoms": 11, "film_atoms_near_the_least": 11, "near_means_within_angstrom": 0.35}, "Li–Ti": {"least_angstrom": 2.76, "mean_angstrom": 2.91, "film_atoms": 11, "film_atoms_near_the_least": 11, "near_means_within_angstrom": 0.35}, "Li–C": {"least_angstrom": 3.69, "mean_angstrom": 3.87, "film_atoms": 11, "film_atoms_near_the_least": 11, "near_means_within_angstrom": 0.35}}, "in_the_top_angstrom_of_a_cell_of_the_bare_face": "1 Ti", "area_angstrom2": 96.6, "film_principal_strains": [0.0477, -0.0175], "angle_as_laid_between_film_shortest_in_plane_bond_and_face_shortest_repeat_degrees": 13.9, "k_mesh": [3, 3, 1], "crystals": ["Ti₂AlC is indexed in P63/mmc, with a = 3.049 Å, c = 13.687 Å, as DFT relaxed it. It started from the Materials Project's entry mp-12990, which PET-MAD relaxed first."], "structure_relaxed_by_PET_MAD": {"cell_angstrom": [[4.574, -7.923, 0.0], [9.148, 5.282, 0.0], [0.0, 0.0, 32.481]], "elements": ["Al", "Al", "Al", "Al", "Al", "Al", "Al", "Al", "Al", "Al", "Al", "Al", "Ti", "Ti", "Ti", "Ti", "Ti", "Ti", "Ti", "Ti", "Ti", "Ti", "Ti", "Ti", "C", "C", "C", "C", "C", "C", "C", "C", "C", "C", "C", "C", "Ti", "Ti", "Ti", "Ti", "Ti", "Ti", "Ti", "Ti", "Ti", "Ti", "Ti", "Ti", "Al", "Al", "Al", "Al", "Al", "Al", "Al", "Al", "Al", "Al", "Al", "Al", "Ti", "Ti", "Ti", "Ti", "Ti", "Ti", "Ti", "Ti", "Ti", "Ti", "Ti", "Ti", "C", "C", "C", "C", "C", "C", "C", "C", "C", "C", "C", "C", "Ti", "Ti", "Ti", "Ti", "Ti", "Ti", "Ti", "Ti", "Ti", "Ti", "Ti", "Ti", "Li", "Li", "Li", "Li", "Li", "Li", "Li", "Li", "Li", "Li", "Li", "Li", "Li", "Li", "Li", "Li", "Li", "Li", "Li", "Li", "Li", "Li", "Li", "Li", "Li", "Li", "Li", "Li", "Li", "Li", "Li", "Li", "Li", "Li", "Li", "Li", "Li", "Li", "Li", "Li", "Li", "Li", "Li", "Li"], "positions_angstrom": [[3.049, -3.521, 5.5], [9.148, 1.76, 5.5], [7.623, -0.88, 5.5], [4.574, -0.88, 5.5], [1.524, -0.88, 5.5], [7.623, 4.401, 5.5], [6.098, 1.76, 5.5], [3.049, 1.76, 5.5], [4.574, -6.162, 5.5], [10.673, -0.88, 5.5], [9.148, -3.521, 5.5], [6.098, -3.521, 5.5], [4.574, -4.402, 7.73], [10.672, 0.88, 7.73], [9.148, -1.761, 7.73], [6.098, -1.761, 7.73], [3.049, -1.761, 7.73], [9.148, 3.521, 7.73], [7.623, 0.88, 7.73], [4.574, 0.88, 7.73], [6.098, -7.042, 7.73], [12.197, -1.761, 7.73], [10.672, -4.402, 7.73], [7.623, -4.402, 7.73], [6.098, -5.282, 8.892], [12.197, -0.0, 8.892], [10.673, -2.641, 8.892], [7.623, -2.641, 8.892], [4.574, -2.641, 8.892], [10.673, 2.641, 8.892], [9.148, -0.0, 8.892], [6.098, -0.0, 8.892], [3.049, -0.0, 8.892], [9.148, 5.282, 8.892], [7.623, 2.641, 8.892], [4.574, 2.641, 8.892], [3.049, -3.521, 10.03], [9.148, 1.76, 10.03], [7.624, -0.88, 10.03], [4.574, -0.88, 10.03], [1.525, -0.88, 10.03], [7.624, 4.401, 10.03], [6.099, 1.76, 10.03], [3.049, 1.76, 10.03], [4.574, -6.162, 10.03], [10.673, -0.88, 10.03], [9.148, -3.521, 10.03], [6.099, -3.521, 10.03], [4.57, -4.398, 12.31], [10.671, 0.884, 12.31], [9.148, -1.758, 12.307], [6.099, -1.763, 12.308], [3.047, -1.76, 12.308], [9.146, 3.522, 12.308], [7.625, 0.879, 12.308], [4.573, 0.877, 12.306], [1.52, 0.882, 12.307], [12.194, -1.757, 12.308], [6.098, 3.521, 12.306], [7.62, -4.401, 12.306], [3.048, -3.517, 14.593], [9.146, 1.763, 14.589], [7.627, -0.891, 14.587], [4.576, -0.892, 14.586], [1.522, -0.88, 14.586], [12.195, -3.523, 14.583], [6.101, 1.748, 14.579], [7.624, -6.17, 14.579], [4.569, -6.162, 14.588], [10.672, -0.875, 14.587], [9.148, -3.527, 14.579], [6.099, -3.531, 14.589], [6.101, -5.288, 15.724], [12.189, 0.005, 15.732], [10.671, -2.645, 15.718], [7.631, -2.656, 15.724], [4.575, -2.651, 15.735], [10.669, 2.654, 15.73], [9.149, 0.002, 15.732], [6.102, -0.023, 15.721], [3.053, -0.003, 15.716], [13.717, -2.638, 15.726], [7.619, 2.633, 15.725], [9.154, -5.296, 15.708], [4.568, -4.42, 16.891], [10.666, 0.914, 16.889], [9.16, -1.762, 16.875], [6.106, -1.8, 16.886], [3.05, -1.746, 16.892], [9.125, 3.538, 16.883], [7.607, 0.864, 16.874], [4.583, 0.865, 16.882], [6.101, -7.041, 16.877], [12.182, -1.756, 16.883], [10.665, -4.412, 16.873], [7.643, -4.425, 16.879], [8.024, 1.442, 19.53], [10.755, -0.284, 19.48], [5.769, -0.709, 19.505], [8.478, -2.355, 19.507], [11.682, -3.4, 19.481], [10.18, 3.375, 19.505], [3.684, -3.166, 19.494], [6.399, -4.323, 19.482], [4.888, 2.483, 19.477], [4.555, -6.546, 19.442], [2.904, 0.298, 19.47], [7.432, 2.905, 22.117], [10.346, 1.67, 22.052], [5.361, 0.791, 22.109], [8.236, -0.49, 22.027], [11.132, -1.753, 22.109], [0.356, -0.244, 22.04], [3.301, -1.404, 22.063], [6.126, -2.659, 22.049], [9.06, -3.855, 22.103], [4.041, -4.872, 22.054], [6.996, -5.991, 22.037], [7.821, 1.19, 24.524], [10.732, -0.011, 24.524], [5.742, -0.971, 24.524], [8.653, -2.172, 24.524], [11.564, -3.372, 24.524], [9.9, 3.35, 24.524], [3.663, -3.132, 24.524], [6.574, -4.332, 24.524], [4.91, 2.39, 24.524], [4.495, -6.493, 24.524], [2.831, 0.229, 24.524], [7.406, 2.87, 26.981], [10.316, 1.67, 26.981], [5.326, 0.71, 26.981], [8.237, -0.491, 26.981], [11.148, -1.691, 26.981], [0.336, -0.251, 26.981], [3.247, -1.451, 26.981], [6.158, -2.652, 26.981], [9.069, -3.852, 26.981], [4.079, -4.812, 26.981], [6.99, -6.013, 26.981]]}, "structure_relaxed_by_DFT": {"cell_angstrom": [[4.574, -7.923, 0.0], [9.148, 5.282, 0.0], [0.0, 0.0, 32.481]], "elements": ["Al", "Al", "Al", "Al", "Al", "Al", "Al", "Al", "Al", "Al", "Al", "Al", "Ti", "Ti", "Ti", "Ti", "Ti", "Ti", "Ti", "Ti", "Ti", "Ti", "Ti", "Ti", "C", "C", "C", "C", "C", "C", "C", "C", "C", "C", "C", "C", "Ti", "Ti", "Ti", "Ti", "Ti", "Ti", "Ti", "Ti", "Ti", "Ti", "Ti", "Ti", "Al", "Al", "Al", "Al", "Al", "Al", "Al", "Al", "Al", "Al", "Al", "Al", "Ti", "Ti", "Ti", "Ti", "Ti", "Ti", "Ti", "Ti", "Ti", "Ti", "Ti", "Ti", "C", "C", "C", "C", "C", "C", "C", "C", "C", "C", "C", "C", "Ti", "Ti", "Ti", "Ti", "Ti", "Ti", "Ti", "Ti", "Ti", "Ti", "Ti", "Ti", "Li", "Li", "Li", "Li", "Li", "Li", "Li", "Li", "Li", "Li", "Li", "Li", "Li", "Li", "Li", "Li", "Li", "Li", "Li", "Li", "Li", "Li", "Li", "Li", "Li", "Li", "Li", "Li", "Li", "Li", "Li", "Li", "Li", "Li", "Li", "Li", "Li", "Li", "Li", "Li", "Li", "Li", "Li", "Li"], "positions_angstrom": [[3.049, -3.521, 5.5], [9.148, 1.76, 5.5], [7.623, -0.88, 5.5], [4.574, -0.88, 5.5], [1.524, -0.88, 5.5], [7.623, 4.401, 5.5], [6.098, 1.76, 5.5], [3.049, 1.76, 5.5], [4.574, -6.162, 5.5], [10.673, -0.88, 5.5], [9.148, -3.521, 5.5], [6.098, -3.521, 5.5], [4.574, -4.402, 7.73], [10.672, 0.88, 7.73], [9.148, -1.761, 7.73], [6.098, -1.761, 7.73], [3.049, -1.761, 7.73], [9.148, 3.521, 7.73], [7.623, 0.88, 7.73], [4.574, 0.88, 7.73], [6.098, -7.042, 7.73], [12.197, -1.761, 7.73], [10.672, -4.402, 7.73], [7.623, -4.402, 7.73], [6.098, -5.282, 8.892], [12.197, -0.0, 8.892], [10.673, -2.641, 8.892], [7.623, -2.641, 8.892], [4.574, -2.641, 8.892], [10.673, 2.641, 8.892], [9.148, -0.0, 8.892], [6.098, -0.0, 8.892], [3.049, -0.0, 8.892], [9.148, 5.282, 8.892], [7.623, 2.641, 8.892], [4.574, 2.641, 8.892], [3.049, -3.521, 10.03], [9.148, 1.76, 10.03], [7.624, -0.88, 10.03], [4.574, -0.88, 10.03], [1.525, -0.88, 10.03], [7.624, 4.401, 10.03], [6.099, 1.76, 10.03], [3.049, 1.76, 10.03], [4.574, -6.162, 10.03], [10.673, -0.88, 10.03], [9.148, -3.521, 10.03], [6.099, -3.521, 10.03], [4.574, -4.395, 12.314], [10.677, 0.887, 12.313], [9.152, -1.758, 12.311], [6.1, -1.759, 12.314], [3.052, -1.756, 12.314], [9.151, 3.526, 12.312], [7.627, 0.881, 12.312], [4.575, 0.879, 12.313], [1.524, 0.885, 12.313], [12.199, -1.756, 12.311], [6.102, 3.521, 12.311], [7.624, -4.4, 12.313], [3.051, -3.51, 14.588], [9.151, 1.77, 14.581], [7.627, -0.881, 14.582], [4.577, -0.882, 14.589], [1.526, -0.871, 14.585], [12.199, -3.514, 14.578], [6.101, 1.758, 14.58], [7.628, -6.161, 14.583], [4.574, -6.153, 14.583], [10.676, -0.868, 14.58], [9.152, -3.52, 14.578], [6.102, -3.52, 14.586], [6.104, -5.277, 15.75], [12.194, 0.013, 15.752], [10.677, -2.635, 15.742], [7.634, -2.641, 15.752], [4.575, -2.642, 15.76], [10.67, 2.658, 15.756], [9.154, 0.01, 15.752], [6.104, -0.01, 15.756], [3.051, 0.005, 15.755], [13.721, -2.627, 15.748], [7.625, 2.644, 15.748], [9.155, -5.284, 15.749], [4.575, -4.412, 16.879], [10.673, 0.915, 16.875], [9.168, -1.748, 16.857], [6.108, -1.788, 16.874], [3.051, -1.748, 16.881], [9.129, 3.545, 16.866], [7.621, 0.877, 16.852], [4.585, 0.872, 16.869], [6.095, -7.032, 16.872], [12.191, -1.744, 16.869], [10.679, -4.395, 16.86], [7.64, -4.406, 16.868], [7.936, 1.338, 19.554], [10.761, -0.205, 19.503], [5.774, -0.756, 19.492], [8.507, -2.266, 19.527], [11.657, -3.389, 19.482], [10.111, 3.309, 19.494], [3.725, -3.125, 19.478], [6.47, -4.365, 19.479], [4.869, 2.468, 19.446], [4.562, -6.542, 19.46], [2.912, 0.216, 19.438], [7.421, 2.896, 22.093], [10.352, 1.664, 22.046], [5.337, 0.763, 22.068], [8.246, -0.48, 22.038], [11.157, -1.732, 22.09], [0.362, -0.262, 22.03], [3.272, -1.42, 22.044], [6.136, -2.639, 22.023], [9.064, -3.857, 22.071], [4.068, -4.839, 22.042], [6.995, -6.012, 22.018], [7.821, 1.192, 24.509], [10.732, -0.009, 24.509], [5.742, -0.969, 24.509], [8.652, -2.17, 24.509], [11.563, -3.37, 24.509], [9.9, 3.352, 24.509], [3.662, -3.13, 24.509], [6.573, -4.33, 24.509], [4.91, 2.392, 24.509], [4.494, -6.491, 24.509], [2.831, 0.231, 24.509], [7.405, 2.872, 26.965], [10.316, 1.672, 26.965], [5.326, 0.711, 26.965], [8.236, -0.489, 26.965], [11.147, -1.689, 26.965], [0.336, -0.249, 26.965], [3.247, -1.449, 26.965], [6.157, -2.65, 26.965], [9.068, -3.85, 26.965], [4.078, -4.81, 26.965], [6.989, -6.011, 26.965]]}, "work_of_adhesion_is_capped": "The calculated work to part is larger than the metal's own work of cohesion, so the work of adhesion is the latter. The work to part is the interface's, and a margin of under about 0.1 J/m² doesn't settle which would break first.", "run_times": ["search of a film's placings with PET-MAD (140 atoms): 64 s on 16 vCPUs (AMD EPYC).", "r²SCAN+rVV10 relaxation of a slab, 5 runs (44 to 140 atoms): 21 to 329 s each on 16 vCPUs (AMD EPYC, Intel Xeon)."]}